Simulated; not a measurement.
{"material": "amorphous Si₅₂Al₃₄La₁₄ oxynitride with 10% N", "family": "silicate glasses and oxynitrides", "design": {"base": "Si", "second": "La", "second_percent": 14, "third": "Al", "third_percent": 34, "fourth": null, "fourth_percent": 0, "nitrogen": 10}, "nominal_atomic_percent": {"Al": 12.7, "La": 5.23, "N": 6.26, "O": 56.37, "Si": 19.43}, "method": "One cell of this glass, which learned potentials quenched from the melt and DFT then relaxed. One cell's values scatter about the glass's. Springs kept the hot anions from pairing. So fast a quench leaves more disorder than a real glass has, and the composition may really crystallise or unmix. VASP then calculated the cells in r²SCAN+rVV10 at one k-point, without spin. A cell counts as relaxed if no force is over 0.15 eV/Å. A learned potential proposes how the ions follow a strain or a field, and directions in which it slides are pinned. That can leave one cell's modulus a fifth too high. The moduli are Voigt's averages, an upper bound. Neighbours are counted within 1.32 times the cation's usual distance to its three nearest anions, and their means are over the cations. The mean bond length averages each kind of bond's median. The formation energy is from the elements' crystals and molecules, whose runs had their own cutoff and k-meshes, with no correction. The electrons' responses are plain r²SCAN's. The spectrum is of independent electrons on a finer mesh, with the empty bands raised by HSE06's shift. Tauc's line is fitted where α is 30,000 to 200,000 per cm, and no gap is given where it ends well below the cells' lowest transitions. The index is at 633 nm, from ε∞ in a finite field, with that spectrum's dispersion.", "check_against_measurements": {"summary": "Against measurements on dense films and bulk glasses of oxides and oxynitrides, this method's mean error, and its root-mean-square error in a change, were: density 1% low and 5% (45 cases); Young's modulus 18% low and 21% (29 cases); index 1% high and 3% (34 cases); dielectric constant κ 3% low and 37% (76 cases); Tauc gap 13% low and 23% (31 cases, and 1 with no value). Over amorphous materials of all sorts, they were 1% high and 2% for 50 bond lengths, and 1% high and 13% for 53 coordination numbers. No formation energy or thermal conductivity was compared.", "properties": {"density": {"bar": "met", "least_change_taken_as_resolved": "12%"}, "Young's modulus": {"bar": "missed, with an error in a change of 21% (23% among films), against a bar of 11% and 64% for predicting no change", "least_change_taken_as_resolved": "26%"}, "refractive index": {"bar": "missed, with an error in a change of 4.1% among films, against a bar of 3.5% and 19% for predicting no change", "least_change_taken_as_resolved": "7%"}, "dielectric constant κ": {"bar": "missed, with an error in a change of 37% (45% among films), against a bar of 15% and 90% for predicting no change", "least_change_taken_as_resolved": "57%"}, "Tauc gap": {"bar": "missed, with an error in a change of 23%, against a bar of 9% and 39% for predicting no change", "least_change_taken_as_resolved": "26%"}, "mean bond length": {"bar": "missed, with an error in a change of 2.7% among films, against a bar of 2% and 22% for predicting no change", "least_change_taken_as_resolved": "4%"}, "mean coordination number": {"bar": "missed, with an error in a change of 13% (15% among films), against a bar of 10% and 69% for predicting no change", "least_change_taken_as_resolved": "17%"}}}, "atoms_in_the_cell": {"Al": 12, "La": 6, "N": 6, "O": 56, "Si": 19}, "density_g_per_cm3": 3.428, "youngs_modulus_gpa": 93.264, "mean_coordination": 4.568, "mean_bond_length_angstrom": 1.907, "formation_energy_ev_per_atom": -2.988, "static_dielectric_constant": 8.489, "refractive_index": 1.7, "tauc_gap_ev": 5.858, "bulk_modulus_gpa": 72.578, "shear_modulus_gpa": 36.266, "electronic_dielectric_constant": 2.844, "hse06_gap_between_levels_at_gamma_ev": 4.916, "failures": [], "structure_from_the_learned_potential": {"cubic_cell_side_angstrom": 10.887, "positions_angstrom": {"Al": [[7.479, 8.415, 7.794], [1.334, 0.577, 4.069], [2.108, 4.191, 8.324], [3.67, 1.36, 8.148], [3.153, 7.432, 0.677], [5.407, 0.282, 2.403], [0.832, 8.929, 0.67], [8.89, 7.595, 1.755], [4.965, 8.826, 9.353], [10.416, 3.701, 7.188], [5.685, 8.742, 1.517], [5.539, 4.969, 0.901]], "La": [[2.538, 9.423, 6.955], [6.882, 3.338, 3.303], [1.376, 5.501, 5.082], [10.732, 6.802, 9.198], [1.202, 1.433, 10.019], [9.256, 0.121, 1.372]], "N": [[2.769, 1.84, 4.617], [8.784, 4.536, 7.346], [2.463, 2.659, 7.419], [2.797, 8.982, 4.506], [0.338, 3.084, 5.63], [4.778, 1.079, 6.584]], "O": [[0.555, 8.651, 7.725], [4.97, 9.437, 5.838], [5.378, 5.138, 2.719], [8.802, 8.306, 3.373], [4.491, 7.342, 1.958], [4.194, 7.804, 8.193], [5.033, 9.566, 3.093], [7.983, 1.896, 7.885], [1.155, 0.468, 5.882], [7.351, 4.605, 1.267], [3.427, 5.577, 0.524], [7.013, 4.933, 5.383], [5.443, 1.338, 3.828], [5.252, 3.254, 0.792], [9.395, 0.786, 10.049], [2.653, 3.006, 1.0], [1.486, 4.082, 9.964], [8.772, 2.789, 4.354], [5.027, 3.384, 5.219], [2.359, 0.189, 8.544], [1.92, 8.202, 1.942], [7.988, 2.128, 1.355], [9.549, 6.065, 2.097], [9.83, 3.805, 0.722], [5.895, 6.027, 10.444], [6.665, 10.322, 1.476], [1.032, 5.25, 1.293], [4.194, 0.893, 1.34], [9.689, 8.996, 5.747], [6.669, 8.239, 9.386], [4.438, 8.721, 0.104], [4.75, 5.687, 6.503], [3.319, 5.36, 8.598], [2.474, 6.9, 6.57], [10.455, 2.403, 8.379], [0.716, 10.033, 3.266], [9.848, 0.021, 7.545], [2.981, 5.814, 3.631], [7.089, 9.964, 7.102], [9.991, 8.583, 0.821], [0.671, 4.997, 7.596], [7.858, 3.557, 9.803], [9.127, 8.491, 8.305], [9.388, 6.368, 5.31], [5.071, 7.31, 4.384], [10.776, 4.163, 3.294], [0.417, 7.598, 4.136], [6.191, 3.803, 7.662], [7.199, 7.73, 1.07], [3.834, 1.996, 9.802], [0.729, 10.648, 0.53], [4.904, 10.31, 8.428], [7.384, 6.937, 6.934], [0.022, 1.547, 3.338], [1.684, 7.798, 10.446], [8.635, 6.511, 10.133]], "Si": [[3.706, 6.431, 7.498], [4.435, 6.326, 3.252], [5.689, 4.441, 6.259], [8.218, 3.487, 0.488], [10.348, 2.813, 4.171], [1.713, 2.049, 6.026], [5.591, 10.514, 6.932], [10.061, 9.348, 7.294], [9.715, 7.858, 4.604], [1.555, 8.676, 3.478], [7.697, 3.484, 8.197], [10.463, 4.817, 1.832], [4.446, 8.816, 4.432], [7.155, 6.995, 10.429], [4.413, 1.823, 5.062], [2.213, 4.499, 0.472], [8.18, 5.731, 6.267], [4.064, 2.242, 0.497], [9.324, 1.208, 8.502]]}}, "structure_relaxed_by_dft": {"cubic_cell_side_angstrom": 10.896, "positions_angstrom": {"Al": [[7.478, 8.422, 7.803], [1.332, 0.603, 4.072], [2.111, 4.197, 8.34], [3.69, 1.378, 8.146], [3.156, 7.438, 0.687], [5.412, 0.272, 2.416], [0.831, 8.948, 0.691], [8.886, 7.597, 1.752], [4.973, 8.839, 9.363], [10.421, 3.716, 7.189], [5.686, 8.743, 1.519], [5.542, 4.964, 0.886]], "La": [[2.557, 9.426, 6.952], [6.87, 3.353, 3.323], [1.396, 5.501, 5.093], [10.762, 6.83, 9.205], [1.201, 1.41, 9.999], [9.224, 0.115, 1.342]], "N": [[2.773, 1.831, 4.618], [8.775, 4.528, 7.331], [2.482, 2.679, 7.417], [2.825, 8.9, 4.528], [0.348, 3.106, 5.632], [4.792, 1.085, 6.583]], "O": [[0.558, 8.698, 7.737], [4.982, 9.449, 5.84], [5.392, 5.148, 2.699], [8.792, 8.297, 3.374], [4.486, 7.361, 1.971], [4.227, 7.81, 8.193], [5.046, 9.568, 3.107], [7.958, 1.903, 7.895], [1.152, 0.481, 5.888], [7.355, 4.608, 1.274], [3.447, 5.579, 0.53], [6.99, 4.957, 5.381], [5.455, 1.339, 3.832], [5.269, 3.248, 0.778], [9.396, 0.777, 10.032], [2.674, 3.005, 1.021], [1.506, 4.064, 9.981], [8.777, 2.836, 4.353], [5.016, 3.391, 5.231], [2.371, 0.207, 8.525], [1.925, 8.204, 1.95], [7.98, 2.122, 1.359], [9.569, 6.078, 2.089], [9.839, 3.795, 0.739], [5.907, 6.022, 10.442], [6.677, 10.32, 1.491], [1.045, 5.249, 1.287], [4.203, 0.881, 1.345], [9.708, 8.994, 5.738], [6.677, 8.252, 9.399], [4.44, 8.726, 0.103], [4.705, 5.689, 6.493], [3.33, 5.359, 8.632], [2.436, 6.904, 6.637], [10.45, 2.407, 8.368], [0.761, 10.041, 3.294], [9.822, 0.03, 7.521], [3.006, 5.812, 3.647], [7.095, 9.975, 7.117], [10.001, 8.591, 0.835], [0.664, 5.003, 7.623], [7.865, 3.566, 9.815], [9.132, 8.498, 8.294], [9.384, 6.367, 5.313], [5.137, 7.302, 4.379], [10.804, 4.183, 3.299], [0.412, 7.596, 4.13], [6.181, 3.833, 7.673], [7.197, 7.728, 1.067], [3.835, 1.985, 9.812], [0.71, 10.67, 0.539], [4.896, 10.317, 8.43], [7.374, 6.938, 6.954], [0.011, 1.557, 3.349], [1.685, 7.813, 10.47], [8.652, 6.529, 10.128]], "Si": [[3.7, 6.437, 7.53], [4.459, 6.331, 3.254], [5.672, 4.457, 6.263], [8.222, 3.486, 0.496], [10.358, 2.837, 4.176], [1.719, 2.062, 6.036], [5.597, 10.53, 6.936], [10.062, 9.365, 7.285], [9.719, 7.85, 4.597], [1.574, 8.666, 3.494], [7.689, 3.499, 8.205], [10.482, 4.824, 1.833], [4.476, 8.797, 4.443], [7.164, 6.998, 10.43], [4.415, 1.825, 5.062], [2.232, 4.495, 0.477], [8.171, 5.734, 6.273], [4.076, 2.233, 0.499], [9.313, 1.216, 8.487]]}}, "run_times": ["melt and quench on the learned potential PET-MAD-S 1.6 (with VASP's single points, to correct its pressure), 6 runs (99 atoms): 4,453 to 6,354 s each on 4 vCPUs (Intel Xeon).", "r²SCAN+rVV10 relaxation in VASP, 6 runs (99 atoms): 245 to 459 s each on 16 vCPUs (AMD EPYC, Intel Xeon).", "r²SCAN response to a field in VASP, 4 runs (99 atoms): 1,631 to 2,828 s each on 16 vCPUs (AMD EPYC, Intel Xeon).", "a step, with no result: 2,841 s on 16 vCPUs (AMD EPYC).", "r²SCAN+rVV10 force constants in VASP, 4 runs (99 atoms): 512 to 738 s each on 16 vCPUs (AMD EPYC, Intel Xeon).", "r²SCAN+rVV10 elastic constants in VASP, 6 runs (99 atoms): 808 to 1,392 s each on 16 vCPUs (AMD EPYC, Intel Xeon).", "HSE06 levels in VASP, 4 runs (99 atoms): 186 to 366 s each on 16 vCPUs (AMD EPYC, Intel Xeon).", "r²SCAN optical spectrum in VASP, 4 runs (99 atoms): 932 to 1,461 s each on 16 vCPUs (AMD EPYC)."]}